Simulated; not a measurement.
{"formula": "Li4CeO4", "space_group": "Cmcm", "property": "electric field gradients and quadrupole couplings", "method": {"name": "r²SCAN", "program": "dft", "known_error": "In our tests on 74 crystals, 83 quadrupole couplings of various elements lay typically 10% from the measured ones, and within 25% four times in five, though small ones can be far off."}, "notes": ["The gradients are for atoms at rest. Vzz is the tensor's principal value of largest size. A coupling is the size of eQVzz/h, for the isotope's tabulated quadrupole moment Q (Stone, IAEA, INDC(NDS)-0833, 2021). A site's number counts its element's sites in the structure's order.", "Spin–orbit coupling is left out, which can move the gradients at and beside Ce. In our tests it moved some heavy elements' by next to nothing, and Bi's in Bi₂Se₃ by over half.", "The remaining notes are on the crystal's structure and ground state.", "The gap in r²SCAN is typically 20 to 30% too narrow, by our tests."], "caution": "Some of these results are doubtful; see the notes after them.", "structure": {"cell": {"a": 8.421, "b": 6.644, "c": 6.884}, "sites": [["Li", "8e", 0.1532, 0, 0], ["Li", "8g", 0.1439, 0.2408, 0.25], ["Ce", "4c", 0, 0.6289, 0.25], ["O", "8f", 0, 0.2345, 0.0303], ["O", "8g", 0.2388, 0.5003, 0.25]], "relaxed_in": "r²SCAN", "starting_structure": "a calculated one from the Alexandria database"}, "values": {"sites": {"Li1": {"Vzz_1e21_V_per_m2": -0.119, "asymmetry": 0.86, "Vzz_axis": "along c", "isotope": "7Li", "quadrupole_coupling_size_MHz": 0.115, "highest_NQR_line_MHz": 0.064}, "Li2": {"Vzz_1e21_V_per_m2": -0.096, "asymmetry": 0.51, "Vzz_axis": "towards a neighbouring O", "isotope": "7Li", "quadrupole_coupling_size_MHz": 0.093, "highest_NQR_line_MHz": 0.048}, "Ce": {"Vzz_1e21_V_per_m2": 30.8, "asymmetry": 0.12}, "O1": {"Vzz_1e21_V_per_m2": 2.24, "asymmetry": 0.31, "isotope": "17O", "quadrupole_coupling_size_MHz": 1.39, "highest_NQR_line_MHz": 0.408}, "O2": {"Vzz_1e21_V_per_m2": 1.18, "asymmetry": 0.04, "isotope": "17O", "quadrupole_coupling_size_MHz": 0.732, "highest_NQR_line_MHz": 0.22}}}, "ground_state": {"method": "r²SCAN", "program": "dft", "energy_above_hull_meV_per_atom": 49, "magnetic_order": "none"}, "notes_on_the_results": {"notes": ["Where the asymmetry is near 1, Vzz's sign and axis say little."]}, "run_times": {"this_property": ["r²SCAN single point with electric field gradients (18 atoms, 192 k-points): 18 s on 4 vCPUs (AMD EPYC)."]}}